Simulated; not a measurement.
{"series": "Capture at the levels of Lu_Hf–Ta_Hf in monoclinic HfO₂", "what_changes": "the charge", "about": "These values are gathered from the members' own records, and the series may have further members that aren't given here. A pair of members is compared in the methods that have both. The methods disagree on it if two put it in opposite orders, each by more than any stated margin, and it's otherwise too close to tell if one is within that margin. Signs are counted likewise. A percentage is null where the mean size is within the margin. Agreement between methods doesn't show that they're right.", "quantities": [{"quantity": "the level above the valence band, in eV", "methods_and_checks": ["DFT, in supercells of 120 to 224 sites, with the screened hybrid HSE06, r²SCAN with 1/ε∞ of exact exchange (DD-r²SCAN), the middle-range hybrid HISS and plain r²SCAN. Each has its own band edges and its own curves, along the line between the two charges' minima. A small v is a vacancy. HSE06's levels passed their lab check, missing 55 measured ones, mostly in Si, Ge and GaN, by 0.13 eV on average (10% of the gap), while HISS's and r²SCAN's failed it. HSE06's differences within a host missed by 0.14 eV, nearly their own mean size, its only three in oxides were about 0.4 eV too shallow, and no gate oxide or silicon nitride was checked."], "members": [{"member": "(+1/0)", "note": "Its own record has further notes.", "HSE06": 0.3, "DD-r²SCAN": 0.78, "HISS": 0.82}, {"member": "(0/-1)", "HSE06": 4.8, "DD-r²SCAN": 5.19, "HISS": 5.32, "r²SCAN": 4.07}, {"member": "(-1/-2)", "note": "Its own record has further notes.", "HSE06": 5.41, "DD-r²SCAN": 5.82, "HISS": 6.09, "r²SCAN": 4.55}], "agreement": {"margin": 0.03, "all methods": {"on_each_member's_sign": {"agree": 3, "disagree": 0}, "on_each_pair's_order": {"agree": 3, "disagree": 0}}, "DD-r²SCAN against HSE06": {"on_each_member's_sign": {"agree": 3, "disagree": 0}, "on_each_pair's_order": {"agree": 3, "disagree": 0}, "mean_difference": 0.427, "mean_absolute_difference_as_percent_of_the_mean_size": 12.2, "mean_absolute_difference_in_changes_between_members_as_percent_of_their_mean_size": 1.8}, "HISS against HSE06": {"on_each_member's_sign": {"agree": 3, "disagree": 0}, "on_each_pair's_order": {"agree": 3, "disagree": 0}, "mean_difference": 0.573, "mean_absolute_difference_as_percent_of_the_mean_size": 16.4, "mean_absolute_difference_in_changes_between_members_as_percent_of_their_mean_size": 3.1}, "r²SCAN against HSE06": {"on_each_member's_sign": {"disagree": 0}, "on_each_pair's_order": {"disagree": 0}, "mean_difference": -0.795, "mean_absolute_difference_as_percent_of_the_mean_size": 15.6, "mean_absolute_difference_in_changes_between_members_as_percent_of_their_mean_size": 21.3}}}, {"quantity": "the mean of the two charges' relaxation energies, in eV", "methods_and_checks": ["DFT, in supercells of 120 to 224 sites, with the screened hybrid HSE06, r²SCAN with 1/ε∞ of exact exchange (DD-r²SCAN), the middle-range hybrid HISS and plain r²SCAN. Each has its own band edges and its own curves, along the line between the two charges' minima. A small v is a vacancy. These missed their lab check: 20 in HSE06, mostly in GaN, were too large by 0.17 eV on average (53% of their mean), as an offset and not a factor, though changes within a host were good to 28%."], "members": [{"member": "(+1/0)", "note": "Its own record has further notes. HSE06's, DD-r²SCAN's and HISS's rest on an extended curve.", "HSE06": 1.12, "DD-r²SCAN": 1.29, "HISS": 1.39}, {"member": "(0/-1)", "note": "r²SCAN's rests on an extended curve.", "HSE06": 0.87, "DD-r²SCAN": 0.93, "HISS": 0.97, "r²SCAN": 0.76}, {"member": "(-1/-2)", "note": "Its own record has further notes. r²SCAN's rests on an extended curve.", "HSE06": 0.77, "DD-r²SCAN": 0.84, "HISS": 0.88, "r²SCAN": 0.65}], "agreement": {"margin": 0.03, "all methods": {"on_each_member's_sign": {"agree": 3, "disagree": 0}, "on_each_pair's_order": {"agree": 3, "disagree": 0}}, "DD-r²SCAN against HSE06": {"on_each_member's_sign": {"agree": 3, "disagree": 0}, "on_each_pair's_order": {"agree": 3, "disagree": 0}, "mean_difference": 0.1, "mean_absolute_difference_as_percent_of_the_mean_size": 10.9, "mean_absolute_difference_in_changes_between_members_as_percent_of_their_mean_size": 31.4}, "HISS against HSE06": {"on_each_member's_sign": {"agree": 3, "disagree": 0}, "on_each_pair's_order": {"agree": 3, "disagree": 0}, "mean_difference": 0.16, "mean_absolute_difference_as_percent_of_the_mean_size": 17.4, "mean_absolute_difference_in_changes_between_members_as_percent_of_their_mean_size": 48.6}, "r²SCAN against HSE06": {"on_each_member's_sign": {"disagree": 0}, "on_each_pair's_order": {"disagree": 0}, "mean_difference": -0.115, "mean_absolute_difference_as_percent_of_the_mean_size": 14.0, "mean_absolute_difference_in_changes_between_members_as_percent_of_their_mean_size": 10.0}}}, {"quantity": "the classical barrier to capturing an electron, in eV, where the level is in the gap and the curves give one under 2.5", "methods_and_checks": ["DFT, in supercells of 120 to 224 sites, with the screened hybrid HSE06, r²SCAN with 1/ε∞ of exact exchange (DD-r²SCAN), the middle-range hybrid HISS and plain r²SCAN. Each has its own band edges and its own curves, along the line between the two charges' minima. A small v is a vacancy. These missed their lab check: half of 16 in HSE06 were 0.12 to 2.3 eV where the measured activation energy is under 0.09, so a high one doesn't show that the real capture is slow."], "members": [{"member": "(+1/0)", "note": "Its own record has further notes. HSE06's is over 2.5."}, {"member": "(0/-1)", "note": "HSE06's, DD-r²SCAN's and r²SCAN's rest on an extended curve.", "HSE06": 0.0, "DD-r²SCAN": 0.07, "HISS": 0.03, "r²SCAN": 0.02}, {"member": "(-1/-2)", "note": "Its own record has further notes.", "HSE06": 0.07, "DD-r²SCAN": 0.0, "HISS": 0.04}]}]}